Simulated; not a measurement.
{"formula": "Mn5B2P", "space_group": "I4/mcm", "property": "magnetic ground state among collinear orders", "method": {"name": "r²SCAN", "program": "dft", "known_error": "On metals of V to Ni other than oxides and halides in our tests, it told rightly whether a magnet has a net moment or is an antiferromagnet in 82 of 96, made strong magnets' net moments 14% too large on average, and gave moments to 13 of 22 that have no magnetic order."}, "notes": ["The moments are spins alone, and a site's is that within a sphere whose radius is about 0.4 of its atom's shortest bond.", "A label such as Mn1 counts that element's sites, in the structure's order.", "The polarisation is averaged over about 0.1 eV.", "Moments that are too large can reverse the polarisation's sign, as they do in iron.", "In our tests r²SCAN made most magnetic metals' net moments too large, a few by over half. A weak moment can be several times too large, and even a large one may not be real."], "caution": "Some of these results are doubtful; see the notes after them.", "structure": {"cell": {"a": 5.538, "c": 10.367}, "sites": [["Mn", "4c", 0, 0, 0], ["Mn", "16l", 0.1702, 0.6702, 0.1389], ["B", "8h", 0.3818, 0.8818, 0], ["P", "4a", 0, 0, 0.25]], "relaxed_in": "r²SCAN", "starting_structure": "a calculated one from the Materials Project"}, "values": {"magnetic_order": "ferromagnetic", "kind_of_order_is_decided_in_this_method": true, "net_moment_μB_per_formula_unit": 10.52, "magnetisation_T": 1.54, "site_moments_μB": {"Mn1": 1.27, "Mn2": 2.37, "B": -0.16, "P": -0.13}, "spin_polarisation_at_fermi_level_percent": 60, "list_of_orders": [{"order": "parallel spins", "energy_meV_per_magnetic_atom": 0}, {"order": "spins opposed in none of the Mn1–Mn2 pairs at 2.51 Å, all of the Mn2–Mn2 pairs at 2.62 Å and none at 2.91 Å", "energy_meV_per_magnetic_atom": 47}, {"order": "spins opposed in half of the Mn1–Mn2 pairs at 2.51 Å, none of the Mn2–Mn2 pairs at 2.62 Å and none at 2.91 Å", "energy_meV_per_magnetic_atom": 57}]}, "measured": ["The measured magnetic order is ferromagnetic (quoted by Shang et al., arXiv:2207.00145, 2022).", "A real order can be non-collinear, or repeat over a longer distance than any of the few arrangements that are calculated.", "Measured: saturation moment per atom 0.6675 μB (polycrystal, 5 K, SQUID magnetometry)."], "ground_state": {"method": "r²SCAN", "program": "dft", "energy_above_hull_meV_per_atom": 10}, "notes_on_the_results": {"notes": ["By their coarse meshes of k-points, the list's energies can be several meV off.", "This is the lowest state found from 20 collinear starts. The list's distances and energies, per Mn, are from rougher runs with fewer k-points, on the structure relaxed from parallel spins. With the two compared states relaxed and with the full k-points, the best other state lies 36 meV per Mn higher. The list leaves out further states, from +89 up."]}}